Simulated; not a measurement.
{"formula": "La3Pd8Zn", "space_group": "R3m", "property": "electric field gradients and quadrupole couplings", "method": {"name": "r²SCAN", "program": "our DFT code", "known_error": "In our tests on 74 crystals, 83 quadrupole couplings of various elements lay typically 10% from the measured ones, and within 25% four times in five, though small ones can be far off."}, "notes": ["The gradients are for atoms at rest. Vzz is the tensor's principal value of largest size. A coupling is the size of eQVzz/h, for the isotope's tabulated quadrupole moment Q (Stone, IAEA, INDC(NDS)-0833, 2021). A site's number counts its element's sites in the structure's order."], "caution": "Some of these results are doubtful; see the notes after them.", "values": {"sites": {"La1": {"Vzz_1e21_V_per_m2": 7.08, "asymmetry": 0.0, "Vzz_axis": "along c", "isotope": "139La", "quadrupole_coupling_size_MHz": 35.3, "highest_NQR_line_MHz": 7.56}, "La2": {"Vzz_1e21_V_per_m2": 2.45, "asymmetry": 0.0, "Vzz_axis": "along c (towards a neighbouring La)", "isotope": "139La", "quadrupole_coupling_size_MHz": 12.2, "highest_NQR_line_MHz": 2.62}, "La3": {"Vzz_1e21_V_per_m2": 2.45, "asymmetry": 0.0, "Vzz_axis": "along c", "isotope": "139La", "quadrupole_coupling_size_MHz": 12.2, "highest_NQR_line_MHz": 2.61}, "Pd1": {"Vzz_1e21_V_per_m2": -10.6, "asymmetry": 0.0, "isotope": "105Pd", "quadrupole_coupling_size_MHz": 169, "highest_NQR_line_MHz": 50.7}, "Pd2": {"Vzz_1e21_V_per_m2": -14.5, "asymmetry": 0.0, "isotope": "105Pd", "quadrupole_coupling_size_MHz": 231, "highest_NQR_line_MHz": 69.2}, "Pd3": {"Vzz_1e21_V_per_m2": -13.0, "asymmetry": 0.56, "isotope": "105Pd", "quadrupole_coupling_size_MHz": 207, "highest_NQR_line_MHz": 58.8}, "Pd4": {"Vzz_1e21_V_per_m2": -15.7, "asymmetry": 0.05, "isotope": "105Pd", "quadrupole_coupling_size_MHz": 250, "highest_NQR_line_MHz": 75.0}, "Zn": {"Vzz_1e21_V_per_m2": -4.03, "asymmetry": 0.0, "isotope": "67Zn", "quadrupole_coupling_size_MHz": 11.9, "highest_NQR_line_MHz": 3.57}}}, "structure": {"cell": {"a": 5.475, "c": 26.852}, "sites": [["La", "3a", 0, 0, 0], ["La", "3a", 0, 0, 0.1313], ["La", "3a", 0, 0, 0.5259], ["Pd", "3a", 0, 0, 0.3206], ["Pd", "3a", 0, 0, 0.8212], ["Pd", "9b", 0.1663, 0.8337, 0.4044], ["Pd", "9b", 0.1683, 0.8317, 0.9044], ["Zn", "3a", 0, 0, 0.6559]], "relaxed_in": "r²SCAN", "starting_structure": "a calculated one from the Alexandria database"}, "ground_state": {"method": "r²SCAN", "program": "our DFT code", "energy_above_hull_meV_per_atom": 87, "magnetic_order": "none"}, "notes_on_the_results": {"notes": ["The gradient at Pd1, Pd2, Pd3 and Pd4 is what is left of large parts that cancel. In our repeats of gradients over 0.3 × 10²¹ V/m² that passed our other checks, our DFT code's and VASP's sizes differed by over a quarter at 3 of 36 sites of Pd and 12 of 55 of Pt.", "At Pd1, Pd2, Pd3, Pd4 and Zn, a coarser mesh of k-points may change the gradient by up to a quarter, or by 0.04 × 10²¹ V/m² where it is small."]}, "run_times": {"this_property": ["Our DFT code, r²SCAN single point with electric field gradients (12 atoms, 864 k-points): 39 s on 16 vCPUs (Intel Xeon).", "Our DFT code, r²SCAN single point with electric field gradients (12 atoms, 500 k-points): 57 s on 4 vCPUs (Intel Xeon).", "Together these used 14 vCPU-minutes."]}}